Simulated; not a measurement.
{"formula": "CaHfCu4Al2", "space_group": "P-6m2", "property": "orbital make-up of the electronic states", "method": {"name": "r²SCAN, with Löwdin's projections of the states", "program": "our DFT code", "known_error": "In our tests on 61 crystals, our DFT code and VASP agreed within 0.05 eV on a centre and 1 point on a share nine times in ten, but another choice of orbitals often changes a share by 10 to 60% of itself, and typically moves a centre by 0.1 eV, or by 0.3 for an early metal's d and 0.7 for a metal's p."}, "notes": ["Our DFT code projects the states on free atoms' orbitals, made orthogonal by Löwdin's method, and our own script averages over energy, so counts and shares are approximate.", "A shell's centre is the mean energy of the middle 80% of its filled states, over all its element's atoms, and its marks are the means around their 10% and 90% points. Its count includes its share of the bonds, so a formally empty shell has one too.", "Energies are from the Fermi level, and states are counted down to −12 eV, or −17 for Hf 5d and Al 3p. A shell may have gaps between its marks, so its centre is a mean and needn't be a level. Weight in a distant band can pull a mark far out, and the centre too.", "Densities of states are of both spins, and are converged to about 5%, except beside narrow peaks and in dips. Those at the Fermi level are averaged over about 0.1 eV, so beside a steep edge they take in its tail.", "The rest of the states lies in shells that aren't named, such as most elements' outer s, or in no orbital, as between the atoms. Most metals' empty p shells aren't projected on, so their neighbours' counts and shares take in part of that weight.", "The empty d shell of Ca is projected on for the shares, and not for the counts.", "The d shell of Ca is wide enough to take in part of the neighbours' states, so its weight at the Fermi level can be too high.", "These states are calculated without spin–orbit coupling, which would split Hf 5d."], "values": {"filled_shells": {"Hf 5d": {"electrons_per_atom": 3.4, "centre_eV": -2.62, "lower_mark_eV": -5.7, "upper_mark_eV": -0.3}, "Cu 3d": {"electrons_per_atom": 9.7, "centre_eV": -3.46, "lower_mark_eV": -4.4, "upper_mark_eV": -2.6}, "Al 3p": {"electrons_per_atom": 2.8, "centre_eV": -2.87, "lower_mark_eV": -6.0, "upper_mark_eV": -0.5}}, "states_at_the_fermi_level_per_eV_per_atom": 0.43, "mean_states_per_eV_per_atom_in_ranges_from_the_fermi_level": {"−1.5 to 0 eV": 0.49, "−0.3 to 0 eV": 0.49, "0 to 0.3 eV": 0.38, "0 to 1.5 eV": 0.31}, "shares_at_the_fermi_level_percent": {"Hf 5d": 27, "Al 3p": 23, "Ca 3d": 14, "Cu 3d": 10, "the rest": 26}, "states_at_the_fermi_level_per_eV_per_atom_of_its_element": {"Ca 3d": 0.49, "Hf 5d": 0.92, "Cu 3d": 0.086, "Al 3p": 0.39}}, "structure": {"cell": {"a": 4.231, "c": 8.504}, "sites": [["Ca", "1a", 0, 0, 0], ["Hf", "1d", "1/3", "2/3", 0.5], ["Cu", "2g", 0, 0, 0.3464], ["Cu", "2h", "1/3", "2/3", 0.1931], ["Al", "2i", "2/3", "1/3", 0.2902]], "relaxed_in": "r²SCAN", "starting_structure": "a calculated one from the Open Quantum Materials Database"}, "ground_state": {"method": "r²SCAN", "program": "our DFT code", "energy_above_hull_meV_per_atom": 50, "magnetic_order": "none"}, "notes_on_the_results": {"notes": ["Within 1.5 eV of the Fermi level the density of states, per eV and atom and averaged over about 0.1 eV, is highest (0.60) at −0.30 eV. Within 1.5 eV of the Fermi level it is lowest (0.17) at +1.40 eV."]}, "run_times": {"this_property": ["Our DFT code, r²SCAN single point with density of states, 2 runs (8 atoms, 400 k-points, 2,592-point k-mesh for the density of states): 73 to 78 s each on 4 vCPUs (AMD EPYC).", "Of these, the runs added for the analysis of the shells (methods run: r²SCAN) used 4.9 vCPU-minutes.", "Of these, the runs added for the analysis of the Fermi level (methods run: r²SCAN) used 5.2 vCPU-minutes.", "A calculation may also rest on runs that weren't added for it."]}}